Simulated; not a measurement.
{"formula": "Pd3Au3Zn2", "space_group": "P-62m", "property": "electric field gradients and quadrupole couplings", "method": {"name": "r²SCAN", "program": "our DFT code", "known_error": "These runs use's own PAW data, which differ from the ground state's."}, "notes": ["The gradients are for atoms at rest. Vzz is the tensor's principal value of largest size. A coupling is the size of eQVzz/h, for the isotope's tabulated quadrupole moment Q (Stone, IAEA, INDC(NDS)-0833, 2021).", "Spin–orbit coupling is left out, which can move the gradients at and beside Au. In our tests it moved some heavy elements' by next to nothing, and Bi's in Bi₂Se₃ by over half."], "caution": "Some of these results are doubtful; see the notes after them.", "structure": {"cell": {"a": 7.017, "c": 2.93}, "sites": [["Pd", "3f", 0.4, 0, 0], ["Au", "3g", 0.7614, 0, 0.5], ["Zn", "2d", "1/3", "2/3", 0.5]], "relaxed_in": "r²SCAN", "starting_structure": "a calculated one from the Alexandria database"}, "values": {"sites": {"Pd": {"Vzz_1e21_V_per_m2": 5.71, "asymmetry": 0.34, "isotope": "105Pd", "quadrupole_coupling_size_MHz": 91.1, "highest_NQR_line_MHz": 26.7}, "Au": {"Vzz_1e21_V_per_m2": -6.82, "asymmetry": 0.06, "Vzz_axis": "at right angles to c", "isotope": "197Au", "quadrupole_coupling_size_MHz": 90.2, "highest_NQR_line_MHz": 45.1}, "Zn": {"Vzz_1e21_V_per_m2": 3.15, "asymmetry": 0.0, "isotope": "67Zn", "quadrupole_coupling_size_MHz": 9.29, "highest_NQR_line_MHz": 2.79}}}, "ground_state": {"method": "r²SCAN", "program": "our DFT code", "energy_above_hull_meV_per_atom": 32, "magnetic_order": "none"}, "notes_on_the_results": {"notes": ["Among the atoms of Au, Vzz lies along 3 different directions.", "By Löwdin's projections in our DFT code, Au's d orbitals hold 9.78 electrons, and dxy + dx²−y² − (dxz + dyz)/2 − dz² is +0.02, with z along the axis of Vzz. These counts move charge from anions to cations, so they compare only between sites with like neighbours, and to about 0.03 electron. A positive imbalance makes Vzz more positive, but uneven p orbitals, which aren't counted, often outweigh it.", "The gradient at Pd is what is left of large parts that cancel. In our repeats of gradients over 0.3 × 10²¹ V/m² that passed our other checks, our DFT code's and VASP's sizes differed by over a quarter at 3 of 36 sites of Pd.", "The gradient at Au is less sure than the known error says. Those of linear gold(I) were 11 to 38% too small, and those of square-planar gold(III) up to 1.9 mm/s off, most of all where the measured one is near zero.", "At Pd and Zn, a coarser mesh of k-points may change the gradient by up to a quarter, or by 0.04 × 10²¹ V/m² where it is small."]}, "run_times": {"this_property": ["Our DFT code, r²SCAN single point with electric field gradients (8 atoms, 4,032 k-points): 70 s on 4 vCPUs (Intel Xeon).", "Our DFT code, r²SCAN single point with electric field gradients on a coarser k-mesh as a check (8 atoms, 1,782 k-points): 46 s on 4 vCPUs (Intel Xeon).", "Our DFT code, r²SCAN single point (8 atoms, 833 k-points): 17 s on 4 vCPUs (AMD EPYC).", "Together these used 8.9 vCPU-minutes."]}}